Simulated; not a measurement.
{"formula": "La3CoIn", "space_group": "R-3c", "property": "orbital make-up of the electronic states", "method": {"name": "r²SCAN, with Löwdin's projections of the states", "program": "our DFT code", "known_error": "In our tests on 61 crystals, our DFT code and VASP agreed within 0.05 eV on a centre and 1 point on a share nine times in ten, but another choice of orbitals often changes a share by 10 to 60% of itself, and typically moves a centre by 0.1 eV, or by 0.3 for an early metal's d and 0.7 for a metal's p."}, "notes": ["Our DFT code projects the states on free atoms' orbitals, made orthogonal by Löwdin's method, and our own script averages over energy, so counts and shares are approximate.", "A shell's centre is the mean energy of the middle 80% of its filled states, over all its element's atoms, and its marks are the means around their 10% and 90% points. Its count includes its share of the bonds, so a formally empty shell has one too.", "Energies are from the Fermi level, and states are counted down to −12 eV, or −17 for La 5d, In 5s and In 5p. A shell may have gaps between its marks, so its centre is a mean and needn't be a level. Weight in a distant band can pull a mark far out, and the centre too.", "Densities of states are of both spins, and are converged to about 5%, except beside narrow peaks and in dips. Those at the Fermi level are averaged over about 0.1 eV, so beside a steep edge they take in its tail.", "The rest of the states lies in shells that aren't named, such as most elements' outer s, or in no orbital, as between the atoms. Most metals' empty p shells aren't projected on, so their neighbours' counts and shares take in part of that weight.", "The d shell of La is wide enough to take in part of the neighbours' states, so its weight in the filled states and at the Fermi level can be too high.", "The f shell of La is empty in the free atom, so its count is mixed in from other states, and its weight in the filled states and at the Fermi level depends much on the projection.", "These states are calculated without spin–orbit coupling, which would split In 5p.", "The remaining notes are on the crystal's structure and ground state.", "r²SCAN puts the magnetic metals Cr, Fe and Co too low in energy beside many of their compounds, so one that has been made can seem unstable, most of all where that element is among its competing phases."], "caution": "The crystal's structure or ground state is in some doubt; see the notes after the results.", "values": {"filled_shells": {"La 5d": {"electrons_per_atom": 2.2, "centre_eV": -1.71, "lower_mark_eV": -3.7, "upper_mark_eV": -0.3}, "La 4f": {"electrons_per_atom": 0.2, "centre_eV": -1.39, "lower_mark_eV": -2.6, "upper_mark_eV": -0.2}, "Co 3d": {"electrons_per_atom": 7.9, "centre_eV": -2.26, "lower_mark_eV": -2.8, "upper_mark_eV": -1.3}, "In 5s": {"electrons_per_atom": 1.3, "centre_eV": -4.87, "lower_mark_eV": -5.2, "upper_mark_eV": -4.3}, "In 5p": {"electrons_per_atom": 2.3, "centre_eV": -0.83, "lower_mark_eV": -1.8, "upper_mark_eV": -0.2}}, "states_at_the_fermi_level_per_eV_per_atom": 0.84, "mean_states_per_eV_per_atom_in_ranges_from_the_fermi_level": {"−1.5 to 0 eV": 0.96, "−0.3 to 0 eV": 1.03, "0 to 0.3 eV": 0.66, "0 to 1.5 eV": 1.03}, "shares_at_the_fermi_level_percent": {"La 5d": 50, "In 5p": 26, "La 4f": 8, "Co 3d": 7, "the rest": 9}, "states_at_the_fermi_level_per_eV_per_atom_of_its_element": {"La 5d": 0.69, "La 4f": 0.11, "Co 3d": 0.29, "In 5s": 0.012, "In 5p": 1.09}}, "structure": {"cell": {"a": 7.494, "c": 18.347}, "sites": [["La", "18e", 0.4777, 0, 0.25], ["Co", "6b", 0, 0, 0], ["In", "6a", 0, 0, 0.25]], "relaxed_in": "r²SCAN", "starting_structure": "a calculated one from the Open Quantum Materials Database"}, "ground_state": {"method": "r²SCAN", "program": "our DFT code", "energy_above_hull_meV_per_atom": 38, "magnetic_order": "none"}, "notes_on_the_results": {"notes": ["Within 1.5 eV of the Fermi level the density of states, per eV and atom and averaged over about 0.1 eV, is highest (1.61) at +1.35 eV. Within 1.5 eV of the Fermi level it is lowest (0.58) at +0.20 eV.", "The remaining notes are on the crystal's structure and ground state.", "Another structure of this formula, one built by analogy with a form of La₃CoTl, in space group P6_3/mmc, lies 37 meV per atom below the crystal."]}, "run_times": {"this_property": ["Our DFT code, r²SCAN single point with density of states (10 atoms, 6×6×6 k-mesh, 11×11×11 k-mesh for the density of states): 38 s on 16 vCPUs (AMD EPYC)."]}}